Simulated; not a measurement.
{"formula": "BaMoO4", "space_group": "I4_1/a", "property": "barrier to an ion's migration", "of": {"ion": "Ba", "charge": 2, "mechanism": "interstitial", "path": "the easiest"}, "method": {"name": "r²SCAN in a supercell, on paths from nudged elastic bands in the learned potential PET-MAD", "program": "The DFT code, with UPET 0.3.1 and ASE 3.30 for the paths", "known_error": "For insulators' own interstitials we have compared only four barriers with measurements, and plain r²SCAN was 0.2 to 0.4 eV too low for F in three fluorites, and 0.06 for Ag in AgBr."}, "notes": ["The barrier is the least energy, above the lowest form of one isolated interstitial, at which the hops that were found join into an endless path. The energy to make the interstitial, its binding to other defects, and zero-point motion are left out.", "The supercell has 96 atoms and repeats every 11.2 Å, with the crystal's lattice held. The interstitial is made by adding Ba²⁺, against a uniform background charge, so no polaron goes with it.", "The potential's own values, the hops' lengths and the size corrections come from structures that the learned potential PET-MAD relaxed and DFT didn't. The potential was trained on r²SCAN, and has no notion of charge.", "Each energy has its own size correction, for the strain between the defect and its periodic copies, which the potential finds in a cell of 192 atoms. By a sum over point charges, the charge's interaction with its copies makes the barrier too high by about 0.5 eV divided by the static permittivity, which wasn't calculated.", "Fixed settings of the search for hops, unless a run says otherwise: BFGS relaxes the defect's forms to 0.015 eV/Å or for 150 steps, whichever comes first. A band starts with 5 to 9 images between its ends, and has springs of 1 eV/Å² and the improved tangent. FIRE moves it to 0.3 eV/Å or for 25 steps, and then, with its top image climbing and looser limits for the others, to 0.04 eV/Å or for 80 steps. A band that passes a resting place is split there. A top image that hasn't settled is then moved on its own, by BFGS. A hop is given up if its ends relax to other places, if over 0.12 eV/Å is left on its top image, or if an atom jumps over 2.2 Å between images. In a larger cell BFGS relaxes each form and saddle to 0.01 eV/Å or for 110 steps, with a saddle kept from moving along its band. Any band still running 120 minutes into the search is stopped, and so is any relaxation at 180 minutes.", "Fixed settings of DFT's correction of a hop: it takes up to 10 quasi-Newton steps, which start from the potential's force constants and move no atom over 0.2 Å. They end once the next is predicted to change the energy by under 0.02 eV, or 0.06 after the last that is allowed, and that change is added. A saddle whose first forces reach 0.15 eV/Å (rms) is also tested by a step off it, if any step is left.", "The remaining notes are on the crystal's structure and ground state.", "In a wide-gap oxide of Ti, V, Nb, Ta, Mo or W, the gap in r²SCAN is typically 0 to 15% below the measured edge of absorption, by our tests."], "caution": "Some of these results are doubtful; see the notes after them.", "structure": {"origin_choice": 2, "cell": {"a": 5.616, "c": 12.758}, "sites": [["Ba", "4a", 0, 0.25, 0.125], ["Mo", "4b", 0, 0.25, 0.625], ["O", "16f", 0.1208, 0.0177, 0.7025]], "relaxed_in": "r²SCAN", "starting_structure": "a measured one from the Crystallography Open Database"}, "values": {"barrier_eV": 0.12, "path_crosses_the_crystal": "along a, or along a like direction in a separate row", "hops_calculated_in_DFT": [{"between": "two like interstitial sites", "atoms_move_by_Å": [2.88, 2.76], "saddle_above_the_lowest_form_eV": 0.12}], "neighbours_of_the_ion_that_moves_farthest": {"at_the_limiting_saddle": "5 O at 2.51 to 2.73 Å, 1 more O at 3.00 Å and 3 Mo at 3.22 to 3.57 Å", "nearest_other_atom_there": "Ba at 3.20 Å", "nearest_O_there_had_they_not_moved": "1.78 to 2.96 Å", "nearest_O_when_it_is_on_its_lattice_site": "8 at 2.75 to 2.79 Å"}, "size_correction_in_the_barrier_eV": -0.04, "by_the_learned_potential_alone": {"barrier_eV": 0.08, "energies_along_the_limiting_hop_without_size_correction_eV": [0.0, 0.09, 0.1, 0.12, 0.12, 0.1, 0.02], "limiting_hop_bows_by_Å": 0.1}}, "ground_state": {"method": "r²SCAN", "program": "dft", "energy_above_hull_meV_per_atom": 0, "magnetic_order": "none"}, "notes_on_the_results": {"notes": ["As the potential relaxes it, without DFT, the interstitial is at (0.45, 0.24, 0.62), with 6 O at 2.45 to 2.67 Å, 1 more O at 3.02 Å and 3 Mo at 3.24 to 3.35 Å.", "For the interstitial, DFT's energy is that of a structure which the potential relaxed and DFT didn't, since DFT's forces on it were already small. As the potential relaxes it, the interstitial has equivalent places 0.5 Å apart, which the search counts as one. No saddle was sought for the step between them, so if the path needs that step, the barrier may be higher.", "On the potential's interstitial and saddle, r²SCAN found forces of 0.08 eV/Å (rms). Relaxing the saddle in r²SCAN moved atoms by up to 0.08 Å. That took 1 step for the saddle.", "Joining hops into one network in all three directions takes 0.88 eV, by a calculation that rests partly on structures which only the potential relaxed.", "In the supercell the potential has 0.12 eV for the saddle that limits its own easiest path, and on the same structures, with no atom moved, a second potential, PET-OMat, has 0.12 eV.", "The search follows a limited number of forms and hops, and can miss a lower path. Of 13 candidate hops, 9 were followed to a saddle, and 3 of those proved to be several hops in a row.", "The remaining notes are on the crystal's structure and ground state.", "Learned potentials relaxed some other structures of this formula and put them higher, and DFT didn't calculate them, so one may still be lower."]}, "run_times": {"this_property": ["The learned potential PET-MAD, relaxations and nudged elastic bands for an interstitial's hops (97 atoms, at least 9 paths, minima and saddles relaxed again with 193 atoms): 84 min on 16 vCPUs (AMD EPYC).", "The learned potential PET-MAD, finite-difference Hessian to precondition DFT's steps, 2 runs (97 atoms): 80 to 86 s each on 4 vCPUs (Intel Xeon).", "r²SCAN single point, 3 runs (97 atoms, 1 k-point, charged cell): 28 to 41 s each on 4 vCPUs (AMD EPYC), summing to 1.8 min.", "Together these used 23 vCPU-hours."]}}